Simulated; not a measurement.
{"formula": "Co7(TeO3)4Br6", "space_group": "C2/c", "property": "refractive index and optical absorption", "method": {"name": "r²SCAN+U by independent particles, moved to HSE06's gap, without excitons, local fields, phonons or spin–orbit coupling", "program": "dft", "known_error": "We have no test on magnets, and in our tests on 54 other crystals with direct gaps over 1.2 eV, it missed the refractive index measured below the gap by 3% on average."}, "notes": ["In a magnet one shift for all transitions is crude, and those within an ion's own shell, which colour many such crystals, are missing. If p, d or f levels of Te form a band edge, spin–orbit coupling mixes them, which can brighten a weak or forbidden transition, though not one that parity forbids.", "The onsets share the error of HSE06's gap. In our tests on 44 magnetic insulators of 3d metals, HSE06 missed the measured gap, mostly an edge of absorption, by 0.7 eV on average, and was usually too wide.", "The remaining notes are on the crystal's structure and ground state.", "In our tests on oxides, the gap in r²SCAN with a U missed measured ones by 0.5 eV on average, and was about as often too wide as too narrow.", "r²SCAN+U can choose the wrong magnetic order, or give one to a crystal that really has none."], "values": {"refractive_index_at_long_wavelengths": 2.0, "electronic_permittivity": 3.98, "refractive_index_at_589_nm": 2.06, "refractive_index_at_589_nm_by_polarisation": {"perpendicular to the bc plane": 2.01, "along b": 2.06, "along c": 2.1}, "birefringence_at_long_wavelengths": 0.075, "birefringence_at_589_nm": 0.091, "abbe_number": 22, "onset_of_direct_absorption_at_1_per_μm_eV": 4.23, "onset_above_band_gap_eV": 0.41, "onset_of_direct_absorption_at_10_per_μm_eV": 4.54, "direct_absorption_at_589_nm_per_μm": 0, "efficiency_of_an_ideal_solar_cell_0.5_μm_thick_by_direct_absorption_percent": 0.0}, "structure": {"cell": {"a": 20.838, "b": 8.573, "c": 14.76, "beta": 124.43}, "sites": [["Co", "4a", 0, 0, 0], ["Co", "8f", 0.1629, 0.1048, 0.1601], ["Co", "8f", 0.2109, 0.307, 0.8782], ["Co", "8f", 0.2112, 0.3201, 0.3813], ["Te", "8f", 0.1185, 0.009, 0.4015], ["Te", "8f", 0.1784, 0.5025, 0.1416], ["Br", "8f", 0.0485, 0.2435, 0.1441], ["Br", "8f", 0.092, 0.1814, 0.6781], ["Br", "8f", 0.1157, 0.4865, 0.8862], ["O", "8f", 0.0958, 0.0295, 0.007], ["O", "8f", 0.1843, 0.18, 0.4716], ["O", "8f", 0.1984, 0.1366, 0.9601], ["O", "8f", 0.2114, 0.2985, 0.1435], ["O", "8f", 0.2258, 0.4983, 0.3001], ["O", "8f", 0.2318, 0.1114, 0.3262]], "relaxed_in": "r²SCAN+U (U = 2.3 eV on Co)", "starting_structure": "a calculated one from the Materials Project"}, "ground_state": {"method": "r²SCAN+U", "program": "dft", "energy_above_hull_meV_per_atom": 0, "magnetic_order": "ferrimagnetic"}, "notes_on_the_results": {"notes": ["Every transition is moved up by 1.00 eV, which makes the least direct gap 3.89 eV, as in HSE06. The band gap in HSE06 is 3.82 eV, and without a phonon or the flip of a spin nothing is absorbed between the two.", "The transition across r²SCAN+U's least direct gap, at Γ, is forbidden or nearly so: its Kane energy 2|p|²/m is under 0.01 eV. The first transition at that point whose mean Kane energy is 1 eV or more lies 0.44 eV higher.", "Direct absorption that is under 1 per μm, but can still matter in a thick piece, begins at the least direct gap of 3.89 eV.", "The polarisations' onsets lie close together: their spread, from where one reaches 1 per μm to where all do, is 0.03 eV.", "Up to 11 eV, the mean ε₂, smoothed by 0.1 eV, has a peak of 4.5 at 6.1 eV."]}, "run_times": {"this_property": ["HSE06 single point with band energies (58 atoms, 4 k-points, bands at 1 k-point, spin-polarised): 3.9 min on 32 vCPUs (Intel Xeon).", "r²SCAN+U single point with independent-particle optics (58 atoms, 45 k-points, 581 bands, k·p interpolation between the k-points, spin-polarised): 11 min on 16 vCPUs (Intel Xeon).", "r²SCAN+U single point with independent-particle optics (58 atoms, 45 k-points, 1 k-point for the optics, 171 empty bands, spin-polarised): 27 min on 16 vCPUs (Intel Xeon).", "Together these used 12 vCPU-hours."]}}